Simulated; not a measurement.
{"material": "amorphous SiO₂/largely crystalline HfO₂ with an oxide layer of 50% Ba and 50% Ta", "family": "dipole layers between amorphous silica and largely crystalline hafnia", "design": {"dopant": "Ta", "codopant": "Ba", "share": 50}, "added_cations_1e14_per_cm2": {"Ba": 3.63, "Ta": 3.63}, "method": "Learned potentials made this structure. NEP89 quenched the two films, and PET-MAD relaxed them, and then, with every mass set to 25 u, melted the middle of the stack at 5000 K, held it at 3200 K for 4.5 ps, cooled it to 1400 K in 9 ps and then to 100 K, and relaxed it. r²SCAN at 500 eV (PAW, Γ point, dipole correction) then relaxed it for up to 12 steps, towards 0.12 eV/Å. Atoms tagged 0 stayed where the potentials put them, and those tagged 2 moved as one body. The undoped stacks' and crystalline oxides' values were calculated beforehand in the DFT code, with the same PAW files. A threshold shift is the vacuum step of a blank, which is the same stack with a layer of HfO₂, less this stack's.", "check_against_measurements": "This method missed its check: for six elements, differences between mean shifts were 0.32 V off, where 0.25 was allowed and predicting no change gives 0.44. That supports a large change's direction, and not its size. The other quantities are unchecked. No measured shift was compared for Ba.", "limits": "There is no silicon channel, gate metal or fixed charge, and the layer was put at the interface by hand. The potentials have no explicit long-range electrostatics. PET-MAD's energies favour large dipoles more than r²SCAN's do, so it probably exaggerates differences between layers. The slab's free faces can set its gap. The melt's height is fixed by an assumed volume for each oxide, which the added thickness mostly repeats.", "note": "This is one small glass. Its step scatters from glass to glass by 0.6 to 1.2 V, depending on the layer, so only the mean of many is a prediction. A state's shares are as the DFT code divides it among the atoms, and another division would give other shares.", "zero_of_the_shifts": "The blank only adds HfO₂ to HfO₂, which should shift nothing, yet its vacuum step lies 0.26 ± 0.05 V from that of the stack with no layer, for an unknown cause. So the zero of these shifts is unsure by about that much, and those from the blank were mostly more negative than the measured ones.", "threshold_shift_of_all_cells_V": {"mean": -0.731, "standard_error": 0.082, "cells": 128, "mean_from_the_stack_with_no_layer": -0.466}, "r2SCAN": {"vacuum_step_hafnia_less_silica_eV": -2.052, "slab_gap_eV": 3.707, "highest_filled_state_shares": {"O": 0.95, "Si": 0.04, "Hf": 0.0, "Ba": 0.01, "Ta": 0.0}, "lowest_empty_state_shares": {"O": 0.4, "Si": 0.0, "Hf": 0.58, "Ba": 0.0, "Ta": 0.02}, "threshold_shift_V": 0.407, "largest_force_left_eV_per_angstrom": 0.079, "dopants": {"Ba": {"effective_coordination_number": 5.53, "oxygen_bond_angstrom": 2.753, "share_of_its_oxygens_on_Si": 0.45, "share_of_its_oxygens_on_Hf": 0.3}, "Ta": {"effective_coordination_number": 4.54, "oxygen_bond_angstrom": 1.917, "share_of_its_oxygens_on_Si": 0.05, "share_of_its_oxygens_on_Hf": 0.7}}, "Si_O_Si_bridges": 46, "oxygens_on_one_Si": 4, "O_O_bonds": 0}, "structure_from_the_learned_potentials": {"cell_angstrom": [10.5, 10.5, 30.0], "elements": "O Si Si O O Si Si O O Si O O Si O O O O O Si O O O O O O O O O Si O O Si O O O Si Si O O O Si O O O Si O O Si O O Si Si Si O Si O O O O Si O O Si Si Si O Si Si O O O O O O Hf O Hf Hf O O O O Hf Hf O Hf O O O O O O Hf Hf O O Hf Hf O O Hf O O Hf Hf O O O O Hf Hf O O Hf O O Hf O O O O O Hf O O Hf O Hf O Hf O O O O Hf O O O Hf O O O O Hf O Ba O O Ba Ba O O O Ba O O Ta O Ta O Ta O O O Ta O", "tags": "0111010000010110100011110101010100000000111101111010001110010101110110011122112221212211122212112211221222211112112111221212121112222212112211211111111111111111111111", "positions_angstrom": [[0.079, 10.281, 7.834], [8.667, 4.008, 11.354], [6.573, 5.713, 10.779], [0.92, 3.608, 9.976], [1.404, 2.57, 7.631], [6.802, 3.353, 9.246], [5.028, 10.358, 7.199], [2.867, 2.865, 5.52], [10.083, 4.404, 7.854], [9.795, 4.608, 6.243], [2.537, 8.238, 8.603], [8.316, 3.498, 9.855], [1.362, 2.436, 6.009], [8.765, 7.896, 11.946], [4.52, 0.435, 11.192], [9.0, 10.304, 5.675], [7.358, 6.952, 10.099], [5.268, 10.115, 8.778], [1.043, 3.939, 8.43], [8.203, 4.44, 5.892], [8.697, 9.158, 9.438], [5.391, 6.299, 11.718], [1.152, 1.891, 11.826], [0.753, 9.013, 10.318], [4.459, 1.349, 6.895], [9.927, 0.286, 12.818], [0.972, 0.906, 5.619], [4.309, 8.42, 10.564], [0.024, 10.211, 6.197], [1.9, 4.531, 12.12], [4.045, 9.175, 6.666], [4.759, 2.083, 11.235], [6.815, 3.069, 7.675], [0.403, 8.743, 5.676], [2.076, 5.134, 8.036], [9.358, 0.05, 8.887], [3.682, 5.298, 8.258], [0.218, 3.483, 5.482], [10.279, 6.094, 5.793], [7.656, 1.917, 5.556], [4.084, 6.88, 10.957], [6.407, 6.832, 15.177], [9.64, 5.296, 11.579], [3.353, 2.753, 10.664], [0.621, 7.326, 6.416], [3.774, 5.76, 9.834], [7.279, 4.716, 11.862], [5.234, 9.742, 10.347], [6.68, 9.371, 10.989], [2.228, 7.192, 6.205], [9.471, 6.59, 12.61], [4.264, 2.882, 6.366], [7.805, 0.562, 6.42], [8.265, 0.832, 7.966], [10.054, 1.385, 11.7], [5.924, 2.288, 10.087], [6.138, 4.821, 9.504], [6.435, 10.212, 6.416], [4.238, 3.925, 7.624], [1.529, 6.1, 11.756], [4.31, 6.599, 7.504], [1.178, 6.459, 10.227], [3.308, 7.849, 7.214], [1.894, 3.179, 11.18], [1.098, 7.86, 9.306], [9.719, 1.002, 10.157], [7.058, 3.302, 6.104], [7.933, 8.389, 10.625], [2.937, 6.883, 12.099], [5.545, 3.432, 5.487], [0.199, 7.421, 8.0], [9.195, 2.727, 12.173], [1.629, 7.17, 20.716], [9.635, 5.371, 18.739], [4.203, 3.746, 22.992], [0.321, 3.749, 24.466], [3.462, 0.25, 19.081], [0.536, 7.879, 16.859], [5.618, 5.501, 22.509], [3.089, 5.496, 22.704], [2.763, 0.245, 24.515], [8.153, 0.078, 16.723], [6.867, 1.995, 24.092], [0.412, 5.524, 20.367], [8.34, 5.496, 22.704], [6.868, 8.995, 24.093], [10.079, 8.541, 18.577], [4.658, 8.906, 18.841], [3.904, 5.592, 19.088], [8.012, 7.244, 24.516], [5.572, 3.749, 24.464], [5.616, 1.999, 22.507], [0.305, 2.13, 20.315], [1.618, 8.994, 24.094], [2.447, 8.399, 17.306], [9.711, 3.741, 20.912], [1.617, 5.495, 24.095], [4.204, 7.246, 22.994], [6.84, 7.014, 20.18], [9.397, 4.236, 16.238], [1.617, 1.995, 24.092], [0.322, 0.249, 24.466], [3.74, 0.31, 17.096], [9.455, 3.746, 22.992], [9.454, 7.248, 22.993], [0.321, 7.25, 24.468], [0.367, 2.0, 22.509], [6.969, 1.93, 18.232], [2.033, 1.647, 19.36], [8.396, 7.097, 18.808], [5.423, 5.528, 20.43], [3.09, 8.995, 22.704], [1.359, 6.277, 18.417], [3.161, 3.574, 18.786], [8.013, 0.245, 24.515], [4.4, 3.715, 20.912], [5.978, 8.971, 20.342], [8.961, 7.167, 16.71], [2.762, 7.243, 24.517], [3.089, 1.998, 22.703], [4.572, 3.909, 17.194], [8.339, 8.997, 22.704], [2.966, 7.461, 19.189], [2.763, 3.745, 24.518], [4.412, 7.377, 20.878], [9.453, 0.247, 22.991], [4.562, 0.216, 20.836], [5.889, 2.122, 20.373], [7.047, 0.405, 20.288], [4.203, 0.247, 22.992], [5.571, 0.25, 24.465], [0.368, 5.5, 22.51], [8.34, 1.997, 22.702], [5.571, 7.249, 24.468], [0.355, 8.877, 20.437], [0.368, 8.999, 22.508], [9.698, 1.582, 18.676], [10.003, 0.216, 20.846], [6.868, 5.495, 24.094], [5.618, 8.999, 22.51], [4.517, 2.043, 18.983], [6.586, 3.995, 19.698], [8.013, 3.745, 24.517], [6.449, 3.834, 17.558], [8.81, 6.138, 13.993], [1.863, 9.647, 12.424], [0.889, 6.132, 15.883], [7.123, 5.782, 17.678], [4.639, 4.462, 14.256], [5.847, 9.054, 16.324], [1.937, 1.112, 14.963], [9.516, 7.231, 20.762], [0.563, 6.889, 12.815], [9.886, 1.409, 15.16], [3.655, 9.314, 14.634], [6.895, 4.156, 15.606], [8.17, 0.487, 18.501], [7.469, 9.013, 18.78], [7.859, 5.865, 15.661], [5.042, 2.678, 12.663], [0.361, 4.894, 17.169], [1.695, 3.612, 17.333], [2.126, 9.406, 19.75], [1.614, 3.97, 20.101], [2.529, 10.108, 15.799], [0.675, 9.369, 15.607]]}, "structure_after_r2SCAN": {"cell_angstrom": [10.5, 10.5, 30.0], "elements": "O Si Si O O Si Si O O Si O O Si O O O O O Si O O O O O O O O O Si O O Si O O O Si Si O O O Si O O O Si O O Si O O Si Si Si O Si O O O O Si O O Si Si Si O Si Si O O O O O O Hf O Hf Hf O O O O Hf Hf O Hf O O O O O O Hf Hf O O Hf Hf O O Hf O O Hf Hf O O O O Hf Hf O O Hf O O Hf O O O O O Hf O O Hf O Hf O Hf O O O O Hf O O O Hf O O O O Hf O Ba O O Ba Ba O O O Ba O O Ta O Ta O Ta O O O Ta O", "tags": "0111010000010110100011110101010100000000111101111010001110010101110110011122112221212211122212112211221222211112112111221212121112222212112211211111111111111111111111", "positions_angstrom": [[0.079, 10.281, 7.834], [8.69, 4.016, 11.312], [6.592, 5.714, 10.762], [0.927, 3.608, 9.973], [1.404, 2.57, 7.631], [6.803, 3.345, 9.241], [5.028, 10.358, 7.199], [2.867, 2.865, 5.52], [10.083, 4.404, 7.854], [9.795, 4.608, 6.243], [2.537, 8.238, 8.603], [8.32, 3.477, 9.832], [1.362, 2.436, 6.009], [8.766, 7.911, 11.92], [4.516, 0.431, 11.186], [9.0, 10.304, 5.675], [7.352, 6.963, 10.076], [5.268, 10.115, 8.778], [1.043, 3.939, 8.43], [8.203, 4.44, 5.892], [8.675, 9.165, 9.417], [5.418, 6.3, 11.71], [1.163, 1.894, 11.81], [0.715, 9.006, 10.295], [4.459, 1.349, 6.895], [9.937, 0.296, 12.798], [0.972, 0.906, 5.619], [4.318, 8.416, 10.557], [0.024, 10.211, 6.197], [1.9, 4.532, 12.115], [4.045, 9.175, 6.666], [4.769, 2.08, 11.225], [6.815, 3.069, 7.675], [0.403, 8.743, 5.676], [2.076, 5.134, 8.036], [9.358, 0.05, 8.887], [3.682, 5.298, 8.258], [0.218, 3.483, 5.482], [10.279, 6.094, 5.793], [7.656, 1.917, 5.556], [4.11, 6.876, 10.952], [6.437, 6.625, 15.076], [9.652, 5.322, 11.469], [3.365, 2.758, 10.661], [0.621, 7.326, 6.416], [3.792, 5.751, 9.834], [7.306, 4.717, 11.838], [5.235, 9.743, 10.343], [6.678, 9.378, 10.997], [2.228, 7.192, 6.205], [9.5, 6.593, 12.522], [4.264, 2.882, 6.366], [7.805, 0.562, 6.42], [8.265, 0.832, 7.966], [10.062, 1.397, 11.684], [5.923, 2.274, 10.068], [6.146, 4.816, 9.5], [6.435, 10.212, 6.416], [4.238, 3.925, 7.624], [1.566, 6.105, 11.741], [4.31, 6.599, 7.504], [1.226, 6.464, 10.213], [3.308, 7.849, 7.214], [1.906, 3.182, 11.172], [1.099, 7.857, 9.298], [9.725, 1.008, 10.147], [7.058, 3.302, 6.104], [7.924, 8.397, 10.606], [2.972, 6.871, 12.099], [5.545, 3.432, 5.487], [0.199, 7.421, 8.0], [9.232, 2.757, 12.152], [1.725, 7.062, 20.525], [9.756, 5.25, 18.529], [4.288, 3.62, 22.774], [0.406, 3.622, 24.248], [3.575, 0.12, 18.848], [0.584, 7.858, 16.654], [5.703, 5.374, 22.291], [3.174, 5.369, 22.486], [2.848, 0.118, 24.297], [8.269, -0.03, 16.584], [6.952, 1.868, 23.874], [0.513, 5.406, 20.159], [8.425, 5.37, 22.486], [6.952, 8.868, 23.875], [10.146, 8.513, 18.384], [4.755, 8.781, 18.622], [3.965, 5.482, 18.882], [8.097, 7.118, 24.298], [5.657, 3.622, 24.246], [5.701, 1.872, 22.289], [0.423, 2.026, 20.085], [1.703, 8.867, 23.876], [2.493, 8.386, 17.151], [9.813, 3.61, 20.688], [1.702, 5.368, 23.877], [4.289, 7.12, 22.776], [6.91, 6.867, 19.963], [9.561, 4.189, 16.01], [1.702, 1.869, 23.874], [0.407, 0.122, 24.248], [3.921, 0.199, 16.865], [9.54, 3.619, 22.774], [9.539, 7.121, 22.775], [0.406, 7.124, 24.25], [0.452, 1.873, 22.291], [7.154, 1.797, 18.132], [2.161, 1.548, 19.106], [8.489, 6.965, 18.635], [5.484, 5.396, 20.216], [3.175, 8.868, 22.486], [1.43, 6.236, 18.224], [3.279, 3.435, 18.564], [8.098, 0.118, 24.297], [4.464, 3.574, 20.683], [6.065, 8.83, 20.126], [9.048, 7.054, 16.551], [2.847, 7.116, 24.299], [3.174, 1.871, 22.485], [4.693, 3.811, 17.018], [8.424, 8.87, 22.486], [3.055, 7.362, 18.996], [2.848, 3.618, 24.3], [4.496, 7.257, 20.668], [9.538, 0.12, 22.773], [4.653, 0.104, 20.614], [5.988, 1.965, 20.168], [7.149, 0.243, 20.107], [4.288, 0.12, 22.774], [5.656, 0.124, 24.247], [0.454, 5.374, 22.292], [8.425, 1.87, 22.484], [5.656, 7.123, 24.25], [0.456, 8.769, 20.228], [0.453, 8.873, 22.29], [9.873, 1.444, 18.435], [10.06, 0.1, 20.617], [6.953, 5.368, 23.876], [5.703, 8.872, 22.292], [4.657, 1.902, 18.738], [6.663, 3.865, 19.527], [8.098, 3.618, 24.299], [6.564, 3.657, 17.405], [8.849, 6.08, 13.884], [1.928, 9.698, 12.325], [1.031, 6.127, 15.689], [7.263, 5.589, 17.526], [4.711, 4.489, 14.232], [6.018, 8.989, 16.015], [2.11, 1.0, 14.752], [9.61, 7.108, 20.543], [0.579, 6.901, 12.764], [10.058, 1.414, 15.119], [3.747, 9.144, 14.446], [7.039, 3.966, 15.466], [8.337, 0.321, 18.367], [7.562, 8.866, 18.592], [7.94, 5.702, 15.538], [5.072, 2.657, 12.648], [0.51, 4.863, 16.956], [1.831, 3.563, 17.086], [2.233, 9.318, 19.596], [1.699, 3.854, 19.856], [2.669, 9.996, 15.616], [0.764, 9.343, 15.422]]}, "run_times": ["melt and quench of 2 cells with the learned potential PET-MAD, 64 runs (166 atoms): 1,967 to 9,373 s each on 4 vCPUs (AMD EPYC, Intel Xeon).", "r²SCAN relaxation, 128 runs (166 atoms): 128 to 1,095 s each on 16 vCPUs (AMD EPYC, Intel Xeon).", "HSE06 single point, 4 runs (166 atoms): 546 to 1,048 s each on 16 vCPUs (AMD EPYC, Intel Xeon)."]}